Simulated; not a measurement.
{"formula": "Ti2RuAl", "space_group": "P4/mmm", "property": "plasma frequency and Fermi velocity", "method": {"name": "r²SCAN", "program": "The DFT code and BoltzTraP2 26.3.1", "known_error": "In our tests on 28 metals, its plasma frequencies missed the measured ones by 13% in the median and were mostly too high, most of all in the magnets Fe and FeSn, at 1.7 and 2.6 times the measured."}, "notes": ["BoltzTraP2 interpolated the bands from 180 irreducible k-points. The sums over the Fermi surface are at 300 K, without spin–orbit coupling. The plasma frequency is Drude's, unscreened. All electrons are taken to have one mean free path λ, which isn't calculated. Correlations that make electrons heavier are left out.", "These are the figures of the magnetic order that is given, and can change much with that order."], "caution": "The crystal's structure or ground state is in some doubt; see the notes after the results.", "values": {"plasma_frequency_eV": 3.05, "rms_fermi_velocity_1e5_m_per_s": 2.88, "resistivity_times_mean_free_path_1e-16_ohm_m2": 16.5, "lowest_plasma_frequency_eV": 2.37, "highest_plasma_frequency_eV": 3.34, "resistivity_times_mean_free_path_along_best_axis_1e-16_ohm_m2": 13.3, "resistivity_times_mean_free_path_along_worst_axis_1e-16_ohm_m2": 32.4}, "structure": {"cell": {"a": 3.14, "c": 6.144}, "sites": [["Ti", "2g", 0, 0, 0.2375], ["Ru", "1c", 0.5, 0.5, 0], ["Al", "1d", 0.5, 0.5, 0.5]], "relaxed_in": "r²SCAN", "starting_structure": "a calculated one from the Alexandria database"}, "ground_state": {"method": "r²SCAN", "program": "dft", "energy_above_hull_meV_per_atom": 92, "magnetic_order": "antiferromagnetic", "kind_of_order_is_decided_in_this_method": false}, "notes_on_the_results": {"notes": ["The plasma frequency is 3.34 eV in the ab plane and 2.37 along c, with a root mean square of 3.05. On their own k-mesh, these sums have 0.65 states per eV and atom at the Fermi level.", "The resistivity times λ is 13.3 × 10⁻¹⁶ Ω m² in the ab plane and 32.4 along c, with a harmonic mean of 16.5.", "The remaining notes are on the crystal's structure and ground state.", "The magnetic order is undecided, since the lowest states are too close to rank with confidence. Only some starts reach its moments, and DFT often gives such a metal moments that the real one lacks, so this one's may not be real."]}, "run_times": {"this_property": ["r²SCAN single point with band energies, 3 runs (8 atoms, 1,734 k-points, spin-polarised): from 12 s (bands at 84 k-points) to 37 s (bands at 320 k-points) on 16 vCPUs, summing to 62 s.", "BoltzTraP2, band interpolation and Boltzmann transport, 2 runs (8 atoms, 14 bands): 5 s (180 irreducible k-points) and 6 s (84 irreducible k-points) on 4 vCPUs (AMD EPYC).", "Together these used 17 vCPU-minutes."]}}